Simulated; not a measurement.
{"formula": "CoNi2RhIr", "space_group": "P2_1/m", "property": "orbital make-up of the electronic states", "method": {"name": "r²SCAN, with Löwdin's projections of the states", "program": "our DFT code", "known_error": "In our tests on 61 crystals, our DFT code and VASP agreed within 0.05 eV on a centre and 1 point on a share nine times in ten, but another choice of orbitals often changes a share by 10 to 60% of itself, and typically moves a centre by 0.1 eV, or by 0.3 for an early metal's d and 0.7 for a metal's p."}, "notes": ["Our DFT code projects the states on free atoms' orbitals, made orthogonal by Löwdin's method, and our own script averages over energy, so counts and shares are approximate.", "A shell's centre is the mean energy of the middle 80% of its filled states, over all its element's atoms, and its marks are the means around their 10% and 90% points. Its count includes its share of the bonds, so a formally empty shell has one too.", "Energies are from the Fermi level, and states are counted down to −12 eV. A shell may have gaps between its marks, so its centre is a mean and needn't be a level. Weight in a distant band can pull a mark far out, and the centre too.", "Densities of states are of both spins, and are converged to about 5%, except beside narrow peaks and in dips. Those at the Fermi level are averaged over about 0.1 eV, so beside a steep edge they take in its tail.", "The rest of the states lies in shells that aren't named, such as most elements' outer s, or in no orbital, as between the atoms. Most metals' empty p shells aren't projected on, so their neighbours' counts and shares take in part of that weight.", "These states are calculated without spin–orbit coupling, which would split Ir 5d.", "The remaining notes are on the crystal's structure and ground state.", "r²SCAN puts the magnetic metals Cr, Fe and Co too low in energy beside many of their compounds, so one that has been made can seem unstable, most of all where that element is among its competing phases.", "r²SCAN can give a metal moments that are too large, or that the real one lacks, and can choose the wrong order."], "structure": {"cell": {"a": 5.598, "b": 3.721, "c": 5.859, "beta": 91.38}, "sites": [["Co", "2e", 0.1396, 0.25, 0.0449], ["Ni", "2e", 0.7606, 0.25, 0.2502], ["Ni", "2e", 0.9567, 0.25, 0.6551], ["Rh", "2e", 0.338, 0.25, 0.4501], ["Ir", "2e", 0.553, 0.25, 0.8521]], "relaxed_in": "r²SCAN", "starting_structure": "a calculated one from the Alexandria database"}, "values": {"filled_shells": {"Co 3d": {"electrons_per_atom": 7.6, "centre_eV": -3.0, "lower_mark_eV": -5.1, "upper_mark_eV": -0.8}, "Ni 3d": {"electrons_per_atom": 8.8, "centre_eV": -2.18, "lower_mark_eV": -4.3, "upper_mark_eV": -0.7}, "Rh 4d": {"electrons_per_atom": 8.3, "centre_eV": -3.12, "lower_mark_eV": -5.6, "upper_mark_eV": -0.6}, "Ir 5d": {"electrons_per_atom": 7.9, "centre_eV": -3.62, "lower_mark_eV": -6.0, "upper_mark_eV": -0.7}}, "states_at_the_fermi_level_per_eV_per_atom": 1.05, "mean_states_per_eV_per_atom_in_ranges_from_the_fermi_level": {"−1.5 to 0 eV": 1.53, "−0.3 to 0 eV": 1.18, "0 to 0.3 eV": 0.9, "0 to 1.5 eV": 0.9}, "shares_at_the_fermi_level_percent": {"Ni 3d": 38, "Rh 4d": 21, "Ir 5d": 18, "Co 3d": 16, "the rest": 6}, "states_at_the_fermi_level_per_eV_per_atom_of_its_element": {"Co 3d": 0.83, "Ni 3d": 1.01, "Rh 4d": 1.13, "Ir 5d": 0.96}}, "ground_state": {"method": "r²SCAN", "program": "our DFT code", "energy_above_hull_meV_per_atom": 43, "magnetic_order": "ferromagnetic"}, "notes_on_the_results": {"notes": ["Within 1.5 eV of the Fermi level the density of states, per eV and atom and averaged over about 0.1 eV, is highest (2.00) at the lower end of that range. Within 1.5 eV of the Fermi level it is lowest (0.38) at the upper end of that range."]}, "run_times": {"this_property": ["Our DFT code, r²SCAN single point with density of states (10 atoms, 420 k-points, 2,376-point k-mesh for the density of states, spin-polarised): 2.2 min on 16 vCPUs (Intel Xeon)."]}}